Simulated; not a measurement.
{"formula": "Ta2Ge", "space_group": "I4/mcm", "property": "surface energy and work function", "of": {"face": "(1 1 2)", "termination": "Ta, with Ta2Ge2 at 0.72 Å beneath it as cut"}, "method": {"name": "r²SCAN on a slab", "program": "dft", "known_error": "In our r²SCAN tests, work functions were 0.2 eV too low on average and up to 0.7 (37 faces of 16 crystals), and five elements' mean surface energies within 21% of measurement; compounds' are untested."}, "notes": ["The surface stress is rough: in our test on one face of a metal, it went from 0.8 to 1.9 N/m with the mesh and the thickness.", "The cut breaks 35.8 Ta–Ta (3.05 to 3.29 Å), 17.9 Ta–Ge (2.67 Å) and 4.5 Ge–Ge (2.62 Å) bonds per nm², for the two new faces together.", "The slab is bare and stoichiometric. A learned potential (PET-OMat) chose its cut and starting positions, from which r²SCAN relaxed it. A reconstruction may have been missed, and no other thickness was tried.", "The values leave out spin–orbit coupling."], "structure": {"cell": {"a": 6.194, "c": 5.234}, "sites": [["Ta", "8h", 0.1604, 0.6604, 0], ["Ge", "4a", 0, 0, 0.25]], "relaxed_in": "r²SCAN", "starting_structure": "a calculated one from the Alexandria database", "slab": {"atoms": 30, "thickness_A": 11.2, "surface_cell": {"a": 5.1, "b": 8.76, "gamma": 90.0}}}, "values": {"surface_energy_J_per_m2": 1.99, "work_function_eV": 4.15, "tensile_surface_stress_averaged_over_directions_N_per_m": 1.0, "outer_atoms_move_out_from_slab_middle_A": {"Ta": -0.55}}, "ground_state": {"method": "r²SCAN", "program": "dft", "energy_above_hull_meV_per_atom": 59, "magnetic_order": "none"}, "notes_on_the_results": {"notes": ["The remaining notes are on the crystal's structure and ground state.", "Another structure of this formula, one from OQMD in space group Pnma, lies 53 meV per atom below the crystal."]}, "run_times": {"this_property": ["The learned potential PET-OMat, first guess at the structure, which DFT may not use (6 atoms): 9 s on 4 vCPUs (Intel Xeon).", "The learned potential PET-OMat, screening and relaxations of candidate slabs, 3 runs (at most 112 atoms): from 38 s (1 face) to 2.2 min (13 faces) on 16 vCPUs, summing to 3.6 min.", "r²SCAN relaxation in a fixed cell, 4 runs (cell with vacuum): from 33 s (24 atoms, 64 k-points, 5 steps) to 49 s (24 atoms, 64 k-points, 6 steps) on 16 vCPUs, summing to 2.8 min.", "r²SCAN single point, 5 runs: from 30 s (6 atoms, 2,233 k-points) to 45 s (24 atoms, 121 k-points, cell with vacuum) on 16 vCPUs (AMD EPYC), summing to 3.1 min.", "r²SCAN single point, 2 runs (6 atoms): 33 s (1,815 k-points) and 36 s (2,057 k-points) on 4 vCPUs (AMD EPYC).", "Together these used 2.6 vCPU-hours.", "These runs were for 4 cuts of its faces together."]}}